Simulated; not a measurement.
{"material": "Tm on F-terminated diamond(110)", "family": "contacts to diamond", "design": {"semiconductor": "diamond", "face": "(110)", "contact": "Tm", "termination": "F"}, "name": "Tm on F-terminated diamond(110)", "semiconductor": "diamond", "semiconductor_face": "(110)", "contact": "Tm", "contact_structure": "hcp", "contact_space_group": "P6_3/mmc", "spin": "none, so any magnetic order is left out", "terminating_element": "F", "segregated_element": null, "method": "Periodic cells of alternating semiconductor and contact, each with two interfaces and its own orientation of the contact, which takes the strain. The learned potential PET-MAD chose each cell's endings and arrangement. Our DFT code then relaxed all but the semiconductor's middle in r²SCAN (PAW, 480 eV). That build's own runs of the bulk crystals set its energies and levels against tables of the crystals' lattices, energies of formation and HSE06 band edges. Those tables and the comparison with measurements were made beforehand, with older builds of our DFT code. A barrier joins r²SCAN's Fermi level to the bulk's HSE06 band edges through the electrostatic potential in that middle, with spin–orbit coupling in the valence edge. It and the interface energy are means of the cell's two interfaces. The interface energy is against the bulk semiconductor and the strained contact, whose strain energy is r²SCAN's, at the chemical potentials given, which are in the middle of any range that is left free, and against the pure element for any added atoms. What any stress in that crystal adds to their difference is taken out. The comparison with measurements doesn't test that strain energy. The interface energy with no reservoir has each cell at the potentials that favour it least, of those that the two crystals allow. A relaxation has settled once its forces are under 0.12 eV/Å and the next step promises under 0.03 eV, or once they are under 0.35 eV/Å and two steps have gained under 0.03 eV.", "check_against_measurements": {"summary": "This method failed its comparison with measurements on such contacts. Against published hole barriers of 38 contacts on bare or terminated diamond, it was 0.62 eV off (root mean square), and 0.31 eV too high on average. The difference between two contacts or terminations was 0.66 eV off, which ties with the 0.67 eV of predicting none. Compounds and interface energies are unchecked. That comparison came before terminated faces were made to keep their order, and a rerun of most of those cases was no better. The calculated gap is 5.30 eV, against a measured 5.47 (as quoted by Baumann and Nemanich, Journal of Applied Physics 83, 2072, 1998). So these values are this method's, and aren't known to be a real contact's.", "properties": {}}, "notes": ["with one cell, the barrier is that of the arrangement found, and another search could give a different one", "the interface energy includes the added atoms' binding, against their own gas or crystal, so it can be negative", "the 4f electrons of Tm are held in the core, as for a trivalent atom", "every interface is clean and at 0 K; the search lets the outer 3 to 4 Å of each crystal mix, which for a reactive metal can take up most or all of the contact, as that may be only 11 Å thick", "the search is short and can miss the lowest arrangement, and the barriers have no image lowering or band bending", "the k-mesh is shifted to leave out the zone's centre, so states at a band's very edge aren't sampled; a negative barrier means that the Fermi level lies in the band, and its size is rough", "VASP supplied the band edges' small steps from the k-mesh to the true extrema, and the spin–orbit shift", "the learned potential was given Y in place of Tm", "each face has one terminating atom for each of its outer atoms, and the search favoured arrangements that keep that layer on it under the contact"], "caution": "Some of these results are doubtful; see the notes after them.", "electron_barrier_eV": 4.13, "hole_barrier_eV": 1.17, "hse06_band_gap_eV": 5.3, "interface_energy_J_per_m2": -16.69, "interface_energy_with_no_reservoir_J_per_m2": -16.69, "values_are": "means over the cells", "cells_without_a_result": 0, "barrier_standard_error_eV": 0.23, "barrier_standard_error_is": "from the 0.23 eV by which such a contact's cells usually scatter", "chemical_potentials_against_the_elements_eV": {"C": 0.0, "Tm": 0.0}, "cells": [{"contact_face": "(10-11)", "contact_strains_percent": [6.3, -6.2], "area_angstrom2": 44.8, "formula": "C120F20Tm19", "electron_barrier_eV": 4.13, "hole_barrier_eV": 1.17, "interface_energy_J_per_m2": -16.69, "rough_electron_barriers_at_the_semiconductors_upper_and_lower_faces_from_the_field_in_its_middle_eV": [4.29, 3.97], "k_mesh": [4, 4, 1], "largest_force_eV_per_angstrom": 0.258, "relaxation_settled": true, "thickest_mixed_layer_angstrom": 0.0, "contact_atoms": 19, "contact_atoms_over_3.6_angstrom_from_the_semiconductors": 14, "structure_from_the_learned_potential": {"lattice_angstrom": [[-5.035, 3.561, 0.0], [-2.518, -7.121, 0.0], [-1.306, -2.913, 31.749]], "species": ["Tm", "Tm", "Tm", "Tm", "Tm", "Tm", "F", "F", "F", "F", "F", "F", "F", "F", "F", "F", "C", "C", "C", "C", "C", "C", "C", "C", "C", "C", "C", "C", "C", "C", "C", "C", "C", "C", "C", "C", "C", "C", "C", "C", "C", "C", "C", "C", "C", "C", "C", "C", "C", "C", "C", "C", "C", "C", "C", "C", "C", "C", "C", "C", "C", "C", "C", "C", "C", "C", "C", "C", "C", "C", "C", "C", "C", "C", "C", "C", "C", "C", "C", "C", "C", "C", "C", "C", "C", "C", "C", "C", "C", "C", "C", "C", "C", "C", "C", "C", "C", "C", "C", "C", "C", "C", "C", "C", "C", "C", "C", "C", "C", "C", "C", "C", "C", "C", "C", "C", "C", "C", "C", "C", "C", "C", "C", "C", "C", "C", "C", "C", "C", "C", "C", "C", "C", "C", "C", "C", "F", "F", "F", "F", "F", "F", "F", "F", "F", "F", "Tm", "Tm", "Tm", "Tm", "Tm", "Tm", "Tm", "Tm", "Tm", "Tm", "Tm", "Tm", "Tm"], "cartesian_positions_angstrom": [[-2.409, -6.658, -12.916], [-1.136, -3.182, -12.916], [-2.357, -0.842, -10.8], [-3.586, -4.441, -10.579], [-4.279, 1.926, -10.259], [-5.484, -1.719, -10.262], [-5.066, -4.064, -8.21], [-2.516, -0.492, -8.215], [-2.496, -4.035, -8.195], [-5.024, 3.064, -8.205], [-5.041, -0.489, -8.204], [-3.785, -5.892, -8.105], [-1.239, -2.322, -8.112], [-3.783, -2.347, -8.09], [-6.304, -2.35, -8.069], [-3.769, 1.193, -8.062], [-2.516, -0.932, -6.884], [-2.523, -4.485, -6.869], [-5.035, 2.629, -6.859], [-5.041, -4.491, -6.863], [-3.778, -5.311, -6.856], [-5.032, -0.933, -6.864], [-1.257, -1.758, -6.852], [-3.777, -1.761, -6.847], [-3.778, 1.811, -6.825], [-6.3, -1.745, -6.828], [-2.518, -3.535, -5.68], [-5.036, -3.542, -5.673], [-2.52, 0.018, -5.684], [-2.518, -7.102, -5.672], [-5.033, 0.024, -5.676], [-1.261, -2.677, -5.661], [-1.258, 0.878, -5.664], [-3.777, -2.683, -5.658], [-6.295, -2.685, -5.657], [-3.777, 0.878, -5.653], [-2.518, -4.453, -4.409], [-5.033, -4.458, -4.406], [-1.255, -1.778, -4.404], [-3.781, -1.782, -4.397], [-2.519, -0.894, -4.405], [-5.033, 2.67, -4.402], [-5.036, -0.891, -4.409], [-3.782, -5.338, -4.404], [-3.777, 1.778, -4.397], [-6.297, -1.778, -4.399], [-2.518, -0.0, -3.147], [-3.777, -2.67, -3.147], [-5.036, -3.561, -3.147], [-3.777, 0.89, -3.147], [-0.0, 0.0, -3.147], [-1.259, -2.67, -3.147], [-2.518, -3.561, -3.147], [-1.259, 0.89, -3.147], [-5.036, -0.0, -3.147], [-6.294, -2.67, -3.147], [-3.777, -5.341, -1.888], [-2.518, -0.89, -1.888], [-3.777, -1.78, -1.888], [-5.036, -4.451, -1.888], [-6.294, -1.78, -1.888], [-5.036, 2.67, -1.888], [-1.259, -1.78, -1.888], [-2.518, -4.451, -1.888], [-3.777, 1.78, -1.888], [-5.036, -0.89, -1.888], [-2.518, -3.561, -0.629], [-1.259, 0.89, -0.629], [-2.518, -0.0, -0.629], [-3.777, -2.67, -0.629], [-5.036, -0.0, -0.629], [-6.294, -2.67, -0.629], [-0.0, 0.0, -0.629], [-1.259, -2.67, -0.629], [-5.036, -3.561, -0.629], [-3.777, 0.89, -0.629], [-1.259, -1.78, 0.629], [-2.518, -4.451, 0.629], [-3.777, -5.341, 0.629], [-2.518, -0.89, 0.629], [-3.777, 1.78, 0.629], [-5.036, -0.89, 0.629], [-6.294, -1.78, 0.629], [-5.036, 2.67, 0.629], [-3.777, -1.78, 0.629], [-5.036, -4.451, 0.629], [-0.0, 0.0, 1.888], [-1.259, -2.67, 1.888], [-2.518, -3.561, 1.888], [-1.259, 0.89, 1.888], [-5.036, -3.561, 1.888], [-3.777, 0.89, 1.888], [-5.036, -0.0, 1.888], [-6.294, -2.67, 1.888], [-2.518, -0.0, 1.888], [-3.777, -2.67, 1.888], [-6.294, -1.78, 3.147], [-5.036, 2.67, 3.147], [-1.259, -1.78, 3.147], [-2.518, -4.451, 3.147], [-3.777, -1.78, 3.147], [-5.036, -4.451, 3.147], [-3.777, 1.78, 3.147], [-5.036, -0.89, 3.147], [-3.777, -5.341, 3.147], [-2.518, -0.89, 3.147], [-3.776, -2.669, 4.404], [-5.034, 0.004, 4.4], [-6.295, -2.669, 4.401], [-1.253, -2.67, 4.402], [-5.038, -3.561, 4.41], [-2.514, -3.561, 4.41], [-2.52, 0.002, 4.409], [-3.778, 0.887, 4.4], [-1.262, 0.884, 4.407], [-2.516, -7.117, 4.409], [-3.776, -1.764, 5.664], [-2.517, -4.473, 5.672], [-6.295, -1.768, 5.657], [-3.773, -5.329, 5.667], [-5.039, -0.912, 5.662], [-5.035, -4.475, 5.675], [-1.261, -1.761, 5.665], [-3.778, 1.796, 5.664], [-2.519, -0.907, 5.675], [-5.037, 2.652, 5.681], [-2.517, -3.518, 6.836], [-3.777, -2.705, 6.834], [-1.258, -2.695, 6.841], [-3.774, 0.861, 6.844], [-5.032, 0.042, 6.85], [-6.295, -2.709, 6.834], [-5.036, -3.532, 6.867], [-1.259, 0.859, 6.862], [-2.518, 0.04, 6.868], [-2.52, -7.086, 6.883], [-3.774, -2.152, 8.11], [-2.519, -4.022, 8.135], [-3.779, 1.437, 8.104], [-6.28, -2.127, 8.098], [-1.249, -2.141, 8.114], [-3.772, -5.711, 8.109], [-5.02, -0.433, 8.171], [-5.054, -3.976, 8.204], [-2.537, -0.419, 8.184], [-5.033, 3.148, 8.219], [-2.782, -3.041, 10.233], [-4.102, 0.373, 10.362], [-6.339, -2.932, 10.352], [-0.781, -0.903, 12.57], [-1.784, -4.323, 12.916], [-5.03, -5.095, 12.983], [-3.863, -1.735, 13.171], [-4.966, 0.658, 15.48], [-6.243, -2.975, 15.496], [-1.895, -0.282, 15.926], [-3.154, -3.855, 16.086], [-4.265, -1.512, 18.325], [-2.999, 1.951, 18.326]]}, "structure_relaxed_in_r2scan": {"lattice_angstrom": [[-5.035, 3.561, 0.0], [-2.518, -7.121, 0.0], [-2.656, -2.676, 32.073]], "species": ["Tm", "Tm", "Tm", "Tm", "Tm", "Tm", "F", "F", "F", "F", "F", "F", "F", "F", "F", "F", "C", "C", "C", "C", "C", "C", "C", "C", "C", "C", "C", "C", "C", "C", "C", "C", "C", "C", "C", "C", "C", "C", "C", "C", "C", "C", "C", "C", "C", "C", "C", "C", "C", "C", "C", "C", "C", "C", "C", "C", "C", "C", "C", "C", "C", "C", "C", "C", "C", "C", "C", "C", "C", "C", "C", "C", "C", "C", "C", "C", "C", "C", "C", "C", "C", "C", "C", "C", "C", "C", "C", "C", "C", "C", "C", "C", "C", "C", "C", "C", "C", "C", "C", "C", "C", "C", "C", "C", "C", "C", "C", "C", "C", "C", "C", "C", "C", "C", "C", "C", "C", "C", "C", "C", "C", "C", "C", "C", "C", "C", "C", "C", "C", "C", "C", "C", "C", "C", "C", "C", "F", "F", "F", "F", "F", "F", "F", "F", "F", "F", "Tm", "Tm", "Tm", "Tm", "Tm", "Tm", "Tm", "Tm", "Tm", "Tm", "Tm", "Tm", "Tm"], "cartesian_positions_angstrom": [[-1.33, -5.438, -12.823], [0.156, -2.158, -12.921], [-1.904, 0.624, -10.954], [-3.154, -2.929, -10.631], [-3.69, 3.887, -8.599], [-5.186, 0.598, -8.635], [-4.558, -2.946, -12.455], [-1.606, -1.427, -9.941], [-1.189, -3.452, -11.682], [-4.717, 4.002, -10.655], [-2.982, -1.109, -11.943], [-4.664, -4.435, -9.972], [-1.975, -4.128, -9.342], [-4.706, -1.723, -9.715], [-8.308, -1.281, -11.98], [-4.056, 1.034, -10.619], [-2.533, -0.982, -6.821], [-2.506, -4.59, -6.714], [-5.046, 2.635, -6.929], [-5.017, -4.488, -6.925], [-3.758, -5.26, -6.835], [-5.04, -0.931, -6.843], [-1.272, -1.743, -6.93], [-3.791, -1.654, -6.757], [-3.764, 1.819, -6.94], [-6.29, -1.727, -6.835], [-2.513, -3.52, -5.694], [-5.029, -3.563, -5.675], [-2.519, 0.035, -5.699], [-2.521, -7.125, -5.683], [-5.03, 0.037, -5.655], [-1.261, -2.667, -5.673], [-1.255, 0.854, -5.697], [-3.784, -2.702, -5.692], [-6.296, -2.705, -5.65], [-3.77, 0.895, -5.69], [-2.524, -4.464, -4.398], [-5.035, -4.453, -4.408], [-1.254, -1.778, -4.408], [-3.773, -1.764, -4.4], [-2.511, -0.89, -4.406], [-5.033, 2.668, -4.411], [-5.037, -0.888, -4.401], [-3.78, -5.346, -4.406], [-3.773, 1.781, -4.413], [-6.298, -1.783, -4.399], [-2.518, 0.0, -3.147], [-3.777, -2.67, -3.147], [-5.036, -3.561, -3.147], [-3.777, 0.89, -3.147], [0.0, 0.0, -3.147], [-1.259, -2.67, -3.147], [-2.518, -3.561, -3.147], [-1.259, 0.89, -3.147], [-5.036, 0.0, -3.147], [-6.294, -2.67, -3.147], [-3.777, -5.341, -1.888], [-2.518, -0.89, -1.888], [-3.777, -1.78, -1.888], [-5.036, -4.451, -1.888], [-6.294, -1.78, -1.888], [-5.036, 2.67, -1.888], [-1.259, -1.78, -1.888], [-2.518, -4.451, -1.888], [-3.777, 1.78, -1.888], [-5.036, -0.89, -1.888], [-2.518, -3.561, -0.629], [-1.259, 0.89, -0.629], [-2.518, 0.0, -0.629], [-3.777, -2.67, -0.629], [-5.036, 0.0, -0.629], [-6.294, -2.67, -0.629], [0.0, 0.0, -0.629], [-1.259, -2.67, -0.629], [-5.036, -3.561, -0.629], [-3.777, 0.89, -0.629], [-1.259, -1.78, 0.629], [-2.518, -4.451, 0.629], [-3.777, -5.341, 0.629], [-2.518, -0.89, 0.629], [-3.777, 1.78, 0.629], [-5.036, -0.89, 0.629], [-6.294, -1.78, 0.629], [-5.036, 2.67, 0.629], [-3.777, -1.78, 0.629], [-5.036, -4.451, 0.629], [0.0, 0.0, 1.888], [-1.259, -2.67, 1.888], [-2.518, -3.561, 1.888], [-1.259, 0.89, 1.888], [-5.036, -3.561, 1.888], [-3.777, 0.89, 1.888], [-5.036, 0.0, 1.888], [-6.294, -2.67, 1.888], [-2.518, 0.0, 1.888], [-3.777, -2.67, 1.888], [-6.294, -1.78, 3.147], [-5.036, 2.67, 3.147], [-1.259, -1.78, 3.147], [-2.518, -4.451, 3.147], [-3.777, -1.78, 3.147], [-5.036, -4.451, 3.147], [-3.777, 1.78, 3.147], [-5.036, -0.89, 3.147], [-3.777, -5.341, 3.147], [-2.518, -0.89, 3.147], [-3.777, -2.666, 4.395], [-5.044, 0.007, 4.412], [-6.29, -2.673, 4.408], [-1.264, -2.673, 4.4], [-5.034, -3.552, 4.396], [-2.521, -3.562, 4.403], [-2.518, 0.006, 4.409], [-3.778, 0.885, 4.413], [-1.258, 0.882, 4.414], [-2.514, -7.123, 4.411], [-3.777, -1.747, 5.642], [-2.523, -4.474, 5.663], [-6.289, -1.756, 5.669], [-3.776, -5.346, 5.686], [-5.041, -0.893, 5.671], [-5.039, -4.497, 5.697], [-1.264, -1.766, 5.674], [-3.778, 1.774, 5.686], [-2.514, -0.903, 5.682], [-5.03, 2.654, 5.673], [-2.529, -3.53, 6.878], [-3.786, -2.714, 6.823], [-1.29, -2.756, 6.83], [-3.773, 0.826, 6.934], [-5.042, 0.01, 6.95], [-6.283, -2.712, 6.919], [-5.038, -3.411, 6.703], [-1.254, 0.831, 6.934], [-2.512, 0.031, 6.92], [-2.503, -7.094, 6.905], [-5.859, -1.671, 10.316], [-2.907, -4.723, 11.443], [-2.917, 2.666, 11.944], [-6.924, 1.006, 9.764], [-0.809, -1.199, 12.276], [-4.258, -3.669, 9.396], [-4.324, 0.497, 13.118], [-3.047, -2.33, 12.071], [-4.336, 0.401, 10.21], [-5.309, 3.633, 9.972], [-4.0, -1.562, 8.792], [-5.143, 1.886, 8.559], [-7.75, -1.492, 8.695], [0.579, 0.505, 11.984], [-1.027, -3.371, 11.687], [-3.918, -4.023, 13.473], [-2.618, -0.785, 13.606], [-4.592, 1.757, 15.105], [-5.92, -1.625, 15.108], [-1.393, 0.831, 16.367], [-2.654, -2.594, 16.409], [-4.498, -0.147, 17.933], [-3.134, 3.501, 17.85]]}}], "notes_on_the_results": {"notes": ["in cell 1 some or most of the terminating atoms have left the carbon, so the face is no longer as it's named", "a thin film of so reactive a metal may not keep the strain whose energy is taken out of the interface energy, and that strain energy is worth about 0.2 J/m², or under 1% of the interface energy", "in the cell part of the thin contact has sheared or left its crystal's sites, and the interface energy includes what that gained", "in the cell the relaxation counts as settled only because its last two steps gained under 0.03 eV, so its energy could fall further", "the learned potential has this contact's own cell up to 4% from r²SCAN's, so its choice of cells is less sure", "the bulk lattices, and any relaxation that isn't's, with its printed forces, are from older builds, which hold a lanthanide's 4f shell in the core by other PAW files: pslibrary's, with an added f projector"]}, "run_times": ["structure search with the learned potential PET-MAD (159 atoms): 1,706 s on 16 vCPUs (AMD EPYC).", "r²SCAN relaxation in our DFT code (159 atoms): 548 s on 16 vCPUs (Intel Xeon).", "r²SCAN relaxation of a contact's cell in our DFT code (159 atoms): 145 s on 16 vCPUs (AMD EPYC).", "r²SCAN single point of a contact's cell in our DFT code (159 atoms): 161 s on 16 vCPUs (Intel Xeon).", "r²SCAN single point of the bulk semiconductor in our DFT code (2 atoms): 3 s on 16 vCPUs (AMD EPYC).", "r²SCAN single points of the bulk references in our DFT code, 3 runs (2 atoms): 5 to 15 s each on 8 vCPUs (Intel Xeon).", "r²SCAN relaxation of the bulk contact, strained and unstrained, in our DFT code (2 atoms): 58 s on 4 vCPUs (AMD EPYC)."]}